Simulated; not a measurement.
{"formula": "CdThV2O8", "space_group": "I-4m2", "property": "band gap", "method": {"name": "HSE06, without phonons or spin–orbit coupling, but for the values that name the coupling", "program": "dft"}, "notes": ["The change that spin–orbit coupling makes to the gap is from HSE06 made self-consistent with it."], "values": {"band_gap_eV": 4.61, "gap_type": "direct", "valence_top_at": "Γ", "conduction_bottom_at": "Γ", "least_direct_gap_eV": 4.61, "band_gap_with_spin_orbit_eV": 4.62, "least_direct_gap_with_spin_orbit_eV": 4.62}, "structure": {"cell": {"a": 7.204, "c": 6.465}, "sites": [["Cd", "2a", 0, 0, 0], ["Th", "2c", 0, 0.5, 0.25], ["V", "2b", 0, 0, 0.5], ["V", "2d", 0, 0.5, 0.75], ["O", "8i", 0.1859, 0, 0.6632], ["O", "8i", 0.3183, 0, 0.0785]], "relaxed_in": "r²SCAN", "starting_structure": "a calculated one, made by putting other elements into a structure from the Materials Project or the Crystallography Open Database and relaxing it with the learned potential PET-OMat"}, "ground_state": {"method": "r²SCAN", "program": "dft", "energy_above_hull_meV_per_atom": 0, "band_gap_eV": 3.48, "band_gap_with_spin_orbit_eV": 3.49, "magnetic_order": "none"}, "notes_on_the_results": {"on_the_method": {"known_error": "In our tests on 35 oxides of early transition metals to which it gave over 4 eV, HSE06's gap was always wider than the measured one, mostly an edge of absorption, by 1.0 eV on average."}}, "run_times": {"this_property": ["HSE06 single point with band energies (12 atoms, 3×3×3 k-mesh, bands at 4 k-points): 14 s on 16 vCPUs (AMD EPYC).", "HSE06 single point (12 atoms, 3×3×3 k-mesh): 7 s on 16 vCPUs (AMD EPYC).", "HSE06+SOC single point (12 atoms, 3×3×3 k-mesh): 39 s on 16 vCPUs (AMD EPYC).", "Together these used 16 vCPU-minutes."]}}